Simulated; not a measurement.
{"formula": "PbS", "space_group": "Fm-3m", "property": "a first look at the mean thermal expansion and, from orthorhombic up, each axis's", "method": {"name": "quasi-harmonic phonons in a learned potential, starting from the crystal as relaxed in r²SCAN+rVV10", "program": "the learned potential PET-OMat", "settings": {"potential": "PET-OMat"}, "run_in": "PET-OMat", "by_quantity": ["bulk modulus: PET-OMat, Reuss's bound at 300 K, on a structure that the potential relaxed and DFT didn't", "Grüneisen parameter, linear thermal expansion: PET-OMat, quasi-harmonic to first order, on a structure that the potential relaxed and DFT didn't, at 300 K", "heat capacity: PET-OMat, quasi-harmonic to first order, at constant pressure, on a structure that the potential relaxed and DFT didn't, at 300 K"], "in_general": "The potential, not DFT, relaxes the crystal, whose phonons are calculated with it pulled and pushed. Grüneisen's relation gives the expansion, at the volume of 0 K. A potential's phonons can change erratically with strain. Which axis expands most is often wrong. The potential gives the forces and stresses. Our own scripts relax the crystal and take its compliance and force constants by finite differences, phonopy interpolates those, and the scripts sum over the modes.", "caveats": ["This first-order formula was chosen here over the full quasi-harmonic one because it matched measured expansions better, and this crystal may have been among those compared."]}, "notes": ["Thermal expansion, quasi-harmonic to first order, in the learned potential PET-OMat, which learned PBE. The potential itself relaxed the crystal, to 27.03 Å³ per atom, and every value here is for that structure, which DFT didn't relax. The phonons are on a dense mesh, with the crystal pulled and pushed a little. It leaves out electrons, spins, defects, melting and other changes of phase, and any anharmonicity beyond the modes' shift with strain."], "structure": {"cell": {"a": 5.941}, "sites": [["Pb", "4a", 0, 0, 0], ["S", "4b", 0.5, 0.5, 0.5]], "relaxed_in": "r²SCAN+rVV10", "starting_structure": "a measured one from the Crystallography Open Database"}, "values": {"mean_linear_thermal_expansion_at_300_K_by_a_learned_potential_in_10⁻⁶/K": 27.6, "mean_linear_thermal_expansion_from_300_to_1000_K_by_a_learned_potential_in_10⁻⁶/K": null, "mean_Grüneisen_parameter_at_300_K_by_a_learned_potential": 2.81, "thermal_pressure_coefficient_at_300_K_by_a_learned_potential_in_MPa/K": 4.16, "Reuss_bulk_modulus_at_300_K_by_a_learned_potential_in_GPa": "45.3 (and 51.6 at 0 K without vibrations)", "heat_capacity_at_constant_pressure_at_300_K_by_a_learned_potential_in_J/(K·mol_of_atoms)": 26.0, "thermal_expansion_along_a_at_300_K_by_a_learned_potential_in_10⁻⁶/K": 27.6, "thermal_expansion_along_b_at_300_K_by_a_learned_potential_in_10⁻⁶/K": 27.6, "thermal_expansion_along_c_at_300_K_by_a_learned_potential_in_10⁻⁶/K": 27.6}, "notes_on_the_results": {"notes": ["At 300 K the mean linear coefficient is 27.6 × 10⁻⁶/K. The mean coefficient is 24.0 at 100 K, 26.9 at 200 K, 27.8 at 400 K and 27.9 at 500 K. By 700 K its mean length has changed by over 1.7%, beyond which this first-order theory isn't trusted. At face value, and if the crystal stays solid, it gives an average of 28.0 from 300 to 1000 K, which isn't counted as a result. The modes and the stiffness are kept as at 0 K, so a real crystal's coefficient usually rises further when hot.", "At 300 K the coefficient is the mean Grüneisen parameter, 2.81, times the heat capacity, 1.48 J/(K cm³), over three times the bulk modulus, 50.3 GPa by Reuss's bound, all at the volume that zero-point motion gives at 0 K. The first two multiply to the thermal pressure coefficient, by which the pressure rises at fixed volume: 4.16 MPa/K.", "The lower half of the modes, at 53 cm⁻¹ on average and with 91% of their kinetic energy on Pb, have a Grüneisen parameter of 3.34, and add 16.8 × 10⁻⁶/K to the mean coefficient. For the upper half (155 cm⁻¹, 91% on S) those are 2.25 and 10.8.", "Zero-point motion changes the static crystal's volume by +0.53%, and warming to 300 K by a further +2.07%. That takes the bulk modulus from the static crystal's 51.6 GPa to 45.3. The heat capacity at 300 K is 24.3 J/(K·mol of atoms) at constant volume, and 26.0 at constant pressure."]}, "run_times": {"this_calculation": ["The learned potential PET-OMat, relaxation (2 atoms): 7 s on 4 vCPUs (AMD EPYC).", "The learned potential PET-OMat, relaxation, and quasi-harmonic phonons in supercells (2-atom unit cell): 20 s on 4 vCPUs (Intel Xeon).", "Together these used 1.8 vCPU-minutes."]}}